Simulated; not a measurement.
{"formula": "RaAg2SiS4", "space_group": "I222", "property": "electric field gradients and quadrupole couplings", "method": {"name": "r²SCAN", "program": "dft", "known_error": "In our tests on 74 crystals, 83 quadrupole couplings of various elements lay typically 10% from the measured ones, and within 25% four times in five, though small ones can be far off."}, "notes": ["The gradients are for atoms at rest. Vzz is the tensor's principal value of largest size. A coupling is the size of eQVzz/h, for the isotope's tabulated quadrupole moment Q (Stone, IAEA, INDC(NDS)-0833, 2021).", "We haven't compared a gradient at Ra with measurement, so the known error doesn't cover it.", "The values leave out spin–orbit coupling.", "The remaining notes are on the crystal's structure and ground state.", "Nearly all the compounds of Ra from which the hull is built are copies of like elements' compounds, so a missing competing phase is likelier than usual.", "r²SCAN puts Cu's and Ag's filled d levels too high, so such a compound's gap is typically 0.6 to 1.1 eV too narrow, and can close."], "caution": "Some of these results are doubtful; see the notes after them.", "values": {"sites": {"Ag": {"Vzz_1e21_V_per_m2": -14.9, "asymmetry": 0.38}, "Ra": {"Vzz_1e21_V_per_m2": -8.1, "asymmetry": 0.86}, "Si": {"Vzz_1e21_V_per_m2": 0.32, "asymmetry": 0.16}, "S": {"Vzz_1e21_V_per_m2": 9.42, "asymmetry": 0.91, "Vzz_axis": "towards a neighbouring Si", "isotope": "33S", "quadrupole_coupling_size_MHz": 15.8, "highest_NQR_line_MHz": 8.93}}}, "structure": {"cell": {"a": 6.641, "b": 7.085, "c": 8.211}, "sites": [["Ag", "4i", 0, 0, 0.3075], ["Ra", "2b", 0.5, 0, 0], ["Si", "2d", 0, 0.5, 0], ["S", "8k", 0.1831, 0.3221, 0.149]], "relaxed_in": "r²SCAN", "starting_structure": "a guess, made by putting other elements into another crystal's structure, with its cell estimated from like compounds, by learned potentials and a fit to DFT's volumes"}, "ground_state": {"method": "r²SCAN", "program": "dft", "energy_above_hull_meV_per_atom": 0, "magnetic_order": "none"}, "notes_on_the_results": {"notes": ["By Löwdin's projections, S's p orbital along the axis of Vzz holds 1.37 electrons, and the two across it 1.70 each on average. These counts move charge from anions to cations, so they compare only between sites with like neighbours, and to about 0.03 electron. In our tests such counts followed large changes of a gradient, but not always those of about 10%.", "Where the asymmetry is near 1, Vzz's sign and axis say little.", "The remaining notes are on the crystal's structure and ground state.", "The crystal's relaxation moved far from the starting structure."]}, "run_times": {"this_property": ["r²SCAN single point with electric field gradients (8 atoms, 192 k-points): 23 s on 4 vCPUs (Intel Xeon).", "r²SCAN single point (8 atoms, 192 k-points): 35 s on 4 vCPUs (Intel Xeon).", "Together these used 3.9 vCPU-minutes."]}}